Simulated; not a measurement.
{"step": "CoH(PF3)4* + H* → Co(PF3)4* + H2*", "covered_by": "H*, 12 in the cell, or 8.1 a nm²", "face": "CoSi₂(111)", "about": "Part of a network of reactions for the thermal atomic layer deposition of CoSi2 on itself. The slab was cut from the crystal at rev-vdW-DF2's lattice (a = 5.349 Å), and is 10.7 Å thick, with its lowest 50% of atoms held and Si outermost. In rev-vdW-DF2 it had the lowest surface energy of 18 endings of 9 low-index faces that aren't polar, each in its smallest cell, at chemical potentials midway between those of the film's equilibria with its two neighbouring solids. In rev-vdW-DF2's tests of this slab with Cl, CO and an adatom, a finer k-mesh than the energies' moved an energy of adsorption by up to 0.02 eV (1.6%), a wider cell (where the site was the same) by 0.01 eV (1.2%), and more held layers by 0.09 eV (7.5%), where the percentages are of those energies' mean size.", "method": "Plane-wave PAW DFT in our DFT code. rev-vdW-DF2 made the structures and vibrations, from starts that learned potentials proposed, and r²SCAN+rVV10, optB88-vdW and RPBE are single points on those structures. optB88-vdW is close kin to rev-vdW-DF2, so their agreement shows little. RPBE has no dispersion, so it binds large fragments too weakly, to the slab and to each other. A star marks what is adsorbed. Energies are electronic, with no zero-point energy unless they say so. PET-MAD ran with D3 dispersion. The slab is Co48Si96, with its lowest 72 atoms held, in a cell of 1.49 nm² by 32.5 Å, with a dipole correction. Its k-mesh is 2×2 shifted for structures and 3×3 shifted for energies, which are extrapolated from a Gaussian smearing of 0.2 eV. Each energy had a search for lower electronic states. rev-vdW-DF2's also tested for a magnet, and the other methods have spin only where it found one. In a bond or a structure the slab's atoms are marked (s) and the layer's (l), and z is from the slab's highest atom under the layer alone. Atoms count as bonded within 1.22 times the sum of their covalent radii plus 0.1 Å, and hollows of different stacking aren't told apart. Wavenumbers are with the slab held still, so by the reduced mass the stretch of a bond to one of its atoms is too low, by up to about half where that atom is much the lighter. The layer is held still too, so the stretch of a heavy atom's bond to one of its light atoms can be several times too low. The layer's copies are spectators, and whatever the equation names is added to them. Every structure has that same count, which stay whole on the slab but are arranged anew, and its energy is taken against the layer alone, as its own search arranged it, which needn't be the lowest way. What is added can squeeze the spectators into the rest of a small cell, which can cost more than on a wide face at this coverage. Only a metal atom that is added, bare or in a complex, may bond to spectators, and not if one of its ligands is their like. Any other bond to one counts as another species, and so as another step. Whether such a layer would form, or last at a process's temperature, isn't tested here. Each reactant and product is at its lowest found, in a cell of its own with the whole layer. But CoH(PF3)4* was sought by landing the free molecule, so a lower form may lie behind a barrier. A path may pass through such a form, and the values still count from the given one.", "the_layer_alone_in_rev-vdW-DF2": {"copies_by_their_bonds": {"H to 1 Co and 1 Si": 12}}, "search": "The learned potential PET-MAD began 18 scans and 40 guesses with the bonds half made, tried tops in 64 further arrangements of the spectators, and refined the lowest. DFT tried 2 of its lowest paths, and a lower one may exist. Moves between sites, of the spectators too, are taken to be faster than the step.", "known_errors": ["Against 15 barriers of small molecules on Ru, Rh, Ir and NiAl, derived from measurements (three are those of functionals that match molecular beams, one of them RPBE), the mean absolute error was 0.41 eV (46% of the mean size) in rev-vdW-DF2, 0.50 (55%) in r²SCAN+rVV10, 0.35 (39%) in optB88-vdW and 0.16 (18%) in RPBE. On average rev-vdW-DF2 put the 7 from the gas 0.56 eV (77%) too low, the 5 splittings on the surface 0.29 eV (31%) too low and the 3 recombinations 0.28 eV (22%) too high. In rev-vdW-DF2, 29 differences between them of over 0.2 eV (0.87 on average) were 58% off, and 86% had the right sign. So rev-vdW-DF2 missed our pass mark (0.2 eV and 25%, with differences under 50% off and 85% right in sign). RPBE met it. Trends between faces are barely tested. No measured case had a halogen, a precursor or a large ligand, or was on Mo or a silicide.", "In all 26 whole reactions that were checked against tabulated enthalpies (of metal halides, carbonyls and RuO₄), all four methods put the way from the gaseous precursor to the film too far uphill, by a mean 1.6 to 1.9 eV a molecule (47% to 57% of the mean size). Their spread doesn't show this error, and how it's shared among the steps is unknown.", "That check is of clean faces. Among spectators only two values were checked, water's binding among O on Ru and CO's barrier to burning among O on Rh (with 0.44 of a layer, against the measured 0.5), and the mean absolute error was 0.18 eV (20% of the mean size) in rev-vdW-DF2, 0.33 (37%) in r²SCAN+rVV10, 0.18 (21%) in optB88-vdW and 0.27 (30%) in RPBE. These are too few for a pass.", "A lower arrangement may exist. A fragment that is no step's reactant has seldom had such a start.", "Of 161 random states and tops on covered faces, a search twice as long from another seed found one lower by over 0.1 eV for 29 (18%), by 1.12 eV at most, and only a higher one for 25. It found one for 1 of the 2 that had none.", "In 14 random cases with no spin in the narrower cells, VASP's r²SCAN+rVV10 gave the saddles' heights over their two ends within 0.008 eV of this program's on average (1.0% of their mean size), and 0.04 eV at worst."], "outcome": "The top is a saddle that was converged on DFT's forces, with a negative curvature along its mode. DFT relaxations from its two sides gave the structures before and after it. Those could stop at 0.05 eV/Å, so either may be a shelf and no true minimum.", "top_above_the_reactants_eV": {"covered": {"rev-vdW-DF2": 1.14, "r²SCAN+rVV10": 1.45, "optB88-vdW": 1.19, "RPBE": 1.0, "range": "0.45 eV, 38% of their mean size (0.31 eV without RPBE)"}}, "rates": {"about": "By transition-state theory, at kT/h over the highest in free energy of the top and the two sides, with no tunnelling, diffusion or count of equivalent paths. Where two fragments meet, a constant is per site, and is to be multiplied by both coverages. The adsorbate's atoms vibrate harmonically on a rigid slab, with imaginary modes and those under 50 cm⁻¹ raised to that, which understates the entropy of what is loosely bound. They leave out the layer's own vibrations and the entropy of its arrangements. The products apart have no energy here, so no rise to them is counted.", "°C": [200, 300, 400], "forward": {"rev-vdW-DF2_zero_point_change_to_the_top_eV": -0.06, "rev-vdW-DF2_prefactor_over_the_top_at_300_°C_per_s": "1.5e+13", "log10_rate_constant_per_s": {"rev-vdW-DF2": [1.6, 3.7, 5.2], "r²SCAN+rVV10": [-1.8, 0.9, 2.9], "optB88-vdW": [1.1, 3.3, 4.9], "RPBE": [3.1, 4.9, 6.3], "range": [4.9, 4.0, 3.4], "range_without_RPBE": [3.4, 2.8, 2.3]}}}, "in_rev-vdW-DF2": {"apart": {"CoH(PF3)4*": "it lies clear of the slab", "H*": "H to 1 Co and 1 Si"}, "along_the_path": {"before": {"eV_against_the_top_on_the_structures_mesh": -0.67, "parting_Co1–H18_Å": 1.51, "forming_H18–H19_Å": 1.56, "bonded": "H to 1 Si"}, "top": {"eV_against_the_top_on_the_structures_mesh": 0.0, "parting_Co1–H18_Å": 2.52, "forming_H18–H19_Å": 0.78, "bonded": "no bond to the slab"}, "after": {"eV_against_the_top_on_the_structures_mesh": -0.7, "parting_Co1–H18_Å": 4.72, "forming_H18–H19_Å": 0.75, "bonded": "F to 1 Si"}}, "at_the_top": {"bonds_to_the_slab_Å": "none, and the nearest contact is 2.32 Å", "own_bonds_Å": {"Co1–P3": 2.07, "F2–P3": 1.6, "P3–F4": 1.59, "P3–F5": 1.58, "Co1–P7": 2.03, "F6–P7": 1.64, "P7–F8": 1.59, "P7–F9": 1.61, "Co1–P11": 2.05, "F10–P11": 1.62, "P11–F12": 1.6, "P11–F13": 1.59, "Co1–P15": 2.06, "F14–P15": 1.58, "P15–F16": 1.58, "P15–F17": 1.59}, "bader_charge_e": -0.68, "bader_charges_e": {"Co1": -0.06, "F2": -0.8, "P3": 2.29, "F4": -0.8, "F5": -0.79, "F6": -0.82, "P7": 2.18, "F8": -0.8, "F9": -0.82, "F10": -0.82, "P11": 2.23, "F12": -0.8, "F13": -0.8, "F14": -0.79, "P15": 2.35, "F16": -0.79, "F17": -0.8}, "work_function_eV": {"the_layer_alone": 4.3, "with_it": 6.09}, "wavenumbers_cm-1": "14i 3 15 19 22 23 24 28 30 44 51 52 59 61 65 172 174 175 199 202 204 211 216 219 225 283 329 334 338 340 342 343 355 358 385 390 391 485 498 501 503 511 583 637 653 706 733 764 781 787 791 797 806 818 827 855 3602", "to_the_nearest_spectators_Å": ["H19–H(l) 2.31", "H19–H(l) 2.47", "F9–H(l) 2.81"], "structure_Å": "Co1 0.00 0.00 4.87; F2 -1.67 -2.69 4.63; P3 -0.53 -1.92 5.43; F4 0.53 -3.10 5.40; F5 -1.10 -2.20 6.89; F6 -2.32 0.16 2.68; P7 -1.44 0.95 3.81; F8 -2.71 1.63 4.50; F9 -1.12 2.21 2.85; F10 2.15 0.98 2.74; P11 1.90 0.21 4.15; F12 2.82 -1.04 3.77; F13 3.02 1.01 4.95; F14 1.03 0.61 7.80; P15 0.04 1.04 6.65; F16 -1.26 1.16 7.53; F17 0.42 2.59 6.64; H18 0.21 -1.51 2.87; H19 0.26 -1.99 2.25; H(l) 0.09 -0.13 0.90; H(l) 2.24 -1.40 0.90; H(l) -1.10 4.26 0.94"}}, "notes": ["Some of the clean face's values are from a cell of another width.", "The clean face's top is no saddle.", "Past the top further bonds part, to give Co(PF2)(PF3)3* + H2* + F*, so the path doesn't end at the equation's products."], "run_times": ["a search for a fragment's layers with the learned potential PET-MAD (179 atoms): 4,039 s on 16 vCPUs (Intel Xeon).", "anneals by molecular dynamics, and relaxations with a learned potential, and not DFT (156 atoms): 36 s on one shared H100.", "relaxations with a learned potential, and not DFT (156 atoms): 1 s on one shared H100.", "rev-vdW-DF2 relaxation of a slab in our DFT code, 4 runs (156 atoms): 91 to 229 s each on 16 vCPUs (AMD EPYC, Intel Xeon).", "rev-vdW-DF2 single point on a slab in our DFT code, with a search for lower electronic states, 4 runs (156 to 175 atoms): 68 to 2,737 s each on 16 vCPUs (AMD EPYC, Intel Xeon).", "a search for a fragment's poses with the learned potential PET-MAD (162 atoms): 2,260 s on 16 vCPUs (Intel Xeon).", "a search for a step's saddles with the learned potential PET-MAD, 2 runs (163 to 175 atoms): 5,391 to 11,485 s each on 16 vCPUs (AMD EPYC, Intel Xeon).", "a search for a fragment's poses among spectators with the learned potential PET-MAD (174 atoms): 880 s on 16 vCPUs (Intel Xeon).", "rev-vdW-DF2 search for a saddle and its ends in our DFT code, with the learned potential PET-MAD choosing the steps (175 atoms): 8,675 s on 16 vCPUs (Intel Xeon).", "r²SCAN+rVV10 single point on a slab in our DFT code, with a search for lower electronic states, 2 runs (156 to 175 atoms): 449 to 927 s each on 16 vCPUs (AMD EPYC, Intel Xeon).", "optB88-vdW single point on a slab in our DFT code, with a search for lower electronic states, 2 runs (156 to 175 atoms): 93 to 299 s each on 16 vCPUs (AMD EPYC, Intel Xeon).", "RPBE single point on a slab in our DFT code, with a search for lower electronic states, 2 runs (156 to 175 atoms): 159 to 194 s each on 16 vCPUs (Intel Xeon).", "rev-vdW-DF2 force constants of an adsorbate by finite differences in our DFT code, 4 runs (175 atoms): 1,701 to 2,397 s each on 16 vCPUs (Intel Xeon)."]}